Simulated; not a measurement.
{"step": "CH3CH(CH3)OH* → CH3CH(CH2)OH* + H*", "covered_by": "(CH3)3CN*, 5 in the cell, or 2.9 a nm²", "face": "Mo(110)", "about": "Part of a network of reactions for the thermal atomic layer deposition of Mo on itself. The slab was cut from the crystal at rev-vdW-DF2's lattice (a = 3.149 Å), and is 6.7 Å thick, with its lowest 50% of atoms held. In rev-vdW-DF2's tests of this slab with Cl, CO and an adatom, a finer k-mesh than the energies' moved an energy of adsorption by up to 0.03 eV (1.5%), a wider cell (where the site was the same) by 0.02 eV (0.8%), and more held layers by 0.02 eV (0.9%), where the percentages are of those energies' mean size. ", "method": "Plane-wave PAW DFT in our DFT code. rev-vdW-DF2 made the structures and vibrations, from starts that learned potentials proposed, and r²SCAN+rVV10, optB88-vdW and RPBE are single points on those structures. optB88-vdW is close kin to rev-vdW-DF2, so their agreement shows little. RPBE has no dispersion, so it binds large fragments too weakly, to the slab and to each other. A star marks what is adsorbed. Energies are electronic, with no zero-point energy unless they say so. PET-MAD ran with D3 dispersion. The slab is Mo100, with its lowest 50 atoms held, in a cell of 1.75 nm² by 25 Å, with a dipole correction. Its k-mesh is 2×2 shifted for structures and 3×3 for energies, which are extrapolated from a Gaussian smearing of 0.2 eV. Each energy had a search for lower electronic states. rev-vdW-DF2's also tested for a magnet, and the other methods have spin only where it found one. In a bond or a structure the slab's atoms are marked (s) and the layer's (l), and z is from the slab's highest atom under the layer alone. Atoms count as bonded within 1.22 times the sum of their covalent radii plus 0.1 Å, and hollows of different stacking aren't told apart. Wavenumbers are with the slab held still, so by the reduced mass the stretch of a bond to one of its atoms is too low, by up to about half where that atom is much the lighter. The layer is held still too, so the stretch of a heavy atom's bond to one of its light atoms can be several times too low. The layer's copies are spectators, and whatever the equation names is added to them. Every structure has that same count, which stay whole on the slab but are arranged anew, and its energy is taken against the layer alone, as its own search arranged it, which needn't be the lowest way. What is added can squeeze the spectators into the rest of a small cell, which can cost more than on a wide face at this coverage. Only a metal atom that is added, bare or in a complex, may bond to spectators, and not if one of its ligands is their like. Any other bond to one counts as another species, and so as another step. Whether such a layer would form, or last at a process's temperature, isn't tested here. Each reactant and product is at its lowest found, in a cell of its own with the whole layer.", "the_layer_alone_in_rev-vdW-DF2": {"copies_by_their_bonds": {"N to 3 Mo": 5}}, "search": "The learned potential PET-MAD began 18 scans and 40 guesses with the bonds half made, tried tops in 64 further arrangements of the spectators, and refined the lowest. DFT tried 3 of its lowest paths, and a lower one may exist. Moves between sites, of the spectators too, are taken to be faster than the step.", "known_errors": ["Against 15 barriers of small molecules on Ru, Rh, Ir and NiAl, derived from measurements (three are those of functionals that match molecular beams, one of them RPBE), the mean absolute error was 0.41 eV (46% of the mean size) in rev-vdW-DF2, 0.50 (55%) in r²SCAN+rVV10, 0.35 (39%) in optB88-vdW and 0.16 (18%) in RPBE. On average rev-vdW-DF2 put the 7 from the gas 0.56 eV (77%) too low, the 5 splittings on the surface 0.29 eV (31%) too low and the 3 recombinations 0.28 eV (22%) too high. In rev-vdW-DF2, 29 differences between them of over 0.2 eV (0.87 on average) were 58% off, and 86% had the right sign. So rev-vdW-DF2 missed our pass mark (0.2 eV and 25%, with differences under 50% off and 85% right in sign). RPBE met it. Trends between faces are barely tested. No measured case had a halogen, a precursor or a large ligand, or was on Mo or a silicide.", "That check is of clean faces. Among spectators only two values were checked, water's binding among O on Ru and CO's barrier to burning among O on Rh (with 0.44 of a layer, against the measured 0.5), and the mean absolute error was 0.18 eV (20% of the mean size) in rev-vdW-DF2, 0.33 (37%) in r²SCAN+rVV10, 0.18 (21%) in optB88-vdW and 0.27 (30%) in RPBE. These are too few for a pass.", "A lower arrangement may exist. A fragment that is no step's reactant has seldom had such a start.", "Of 161 random states and tops on covered faces, a search twice as long from another seed found one lower by over 0.1 eV for 29 (18%), by 1.12 eV at most, and only a higher one for 25. It found one for 1 of the 2 that had none.", "In 14 random cases with no spin in the narrower cells, VASP's r²SCAN+rVV10 gave the saddles' heights over their two ends within 0.008 eV of this program's on average (1.0% of their mean size), and 0.04 eV at worst."], "outcome": "The top is a saddle that was converged on DFT's forces, with a negative curvature along its mode. DFT relaxations from its two sides gave the structures before and after it. Those could stop at 0.05 eV/Å, so either may be a shelf and no true minimum.", "top_above_the_reactants_eV": {"covered": {"rev-vdW-DF2": 0.77, "r²SCAN+rVV10": 0.79, "optB88-vdW": 0.88, "RPBE": 1.12, "range": "0.35 eV, 39% of their mean size (0.11 eV without RPBE)"}, "clean": {"rev-vdW-DF2": 0.69, "r²SCAN+rVV10": 0.69, "optB88-vdW": 0.77, "RPBE": 0.97}}, "top_above_the_free_molecule_eV": {"covered": {"rev-vdW-DF2": 0.31, "r²SCAN+rVV10": 0.2, "optB88-vdW": 0.27, "RPBE": 2.07, "range": "1.87 eV, 262% of their mean size (0.11 eV without RPBE)", "signs": "agree"}, "clean": {"rev-vdW-DF2": -0.34, "r²SCAN+rVV10": -0.5, "optB88-vdW": -0.31, "RPBE": 0.84}}, "rise_of_the_top_from_the_clean_face_eV": {"rev-vdW-DF2": 0.65, "r²SCAN+rVV10": 0.7, "optB88-vdW": 0.58, "RPBE": 1.23, "range": "0.65 eV, 82% of their mean size (0.12 eV without RPBE)", "signs": "agree"}, "rates": {"about": "By transition-state theory, at kT/h over the highest in free energy of the top and the two sides, with no tunnelling, diffusion or count of equivalent paths. Where two fragments meet, a constant is per site, and is to be multiplied by both coverages. The adsorbate's atoms vibrate harmonically on a rigid slab, with imaginary modes and those under 50 cm⁻¹ raised to that, which understates the entropy of what is loosely bound. They leave out the layer's own vibrations and the entropy of its arrangements. The products apart have no energy here, so no rise to them is counted.", "°C": [200, 300, 400], "forward": {"rev-vdW-DF2_zero_point_change_to_the_top_eV": -0.14, "rev-vdW-DF2_prefactor_over_the_top_at_300_°C_per_s": "5.1e+11", "log10_rate_constant_per_s": {"rev-vdW-DF2": [5.0, 6.2, 7.0], "r²SCAN+rVV10": [4.7, 6.0, 6.9], "optB88-vdW": [3.8, 5.2, 6.2], "RPBE": [1.3, 3.1, 4.4], "range": [3.7, 3.1, 2.6], "range_without_RPBE": [1.2, 1.0, 0.8]}}, "from_the_gas": {"about": "Of an ideal gas that is trapped at every collision, and then either leaves or takes this step, on 15 sites a nm². It assumes a free way to where the path begins, which may be a ready hole in the layer, so the real chance may be orders of magnitude lower.", "collisions_per_site_and_s_at_10_Pa": [10000.0, 9500.0, 8700.0], "log10_chance_per_collision_if_the_way_in_is_free": {"rev-vdW-DF2": [-7.6, -7.1, -6.7], "r²SCAN+rVV10": [-6.4, -6.1, -5.9], "optB88-vdW": [-7.1, -6.7, -6.4], "RPBE": [-26.3, -22.5, -19.8], "range": [19.9, 16.4, 13.9], "range_without_RPBE": [1.2, 1.0, 0.8]}}}, "in_rev-vdW-DF2": {"apart": {"CH3CH(CH3)OH*": "O to 1 Mo", "H*": "H to 3 Mo"}, "along_the_path": {"before": {"eV_against_the_top_on_the_structures_mesh": -0.63, "parting_C1–H3_Å": 1.1, "bonded": "O to 1 Mo"}, "top": {"eV_against_the_top_on_the_structures_mesh": 0.0, "parting_C1–H3_Å": 1.5, "bonded": "C to 1 Mo; H to 2 Mo; O to 1 Mo"}, "after": {"eV_against_the_top_on_the_structures_mesh": -0.7, "parting_C1–H3_Å": 2.46, "bonded": "C to 1 Mo; H to 3 Mo; O to 1 Mo"}}, "at_the_top": {"bonds_to_the_slab_Å": {"C1–Mo(s)": [2.4], "H3–Mo(s)": [1.81, 2.14], "O11–Mo(s)": [2.26]}, "own_bonds_Å": {"C1–C5": 1.51, "C5–C7": 1.52, "C5–O11": 1.47}, "bader_charge_e": -0.4, "bader_charges_e": {"C1": -0.22, "C5": 0.43, "C7": 0.02, "O11": -1.1}, "work_function_eV": {"the_layer_alone": 3.5, "with_it": 3.22}, "wavenumbers_cm-1": "1036i 86 117 158 197 229 231 257 393 436 446 458 528 734 805 898 947 997 1035 1098 1143 1227 1301 1335 1354 1382 1436 1438 1675 2882 2934 2993 3002 3016 3052 3541", "to_the_nearest_spectators_Å": ["H12–H(l) 1.92", "H2–H(l) 1.93", "H4–H(l) 1.94"], "structure_Å": "C1 0.00 0.00 2.40; H2 -0.83 -0.38 3.01; H3 -0.07 -1.08 1.35; H4 -0.07 1.09 2.39; C5 1.33 -0.41 2.99; H6 1.51 -1.49 2.81; C7 1.50 -0.08 4.46; H8 2.50 -0.38 4.82; H9 1.37 1.00 4.65; H10 0.74 -0.62 5.05; O11 2.40 0.23 2.22; H12 2.47 1.17 2.48; Mo(s) -0.34 0.12 0.02; Mo(s) 0.62 -2.44 -0.14; Mo(s) 2.48 0.15 -0.03; H(l) 4.08 2.14 2.89; H(l) -2.03 -1.88 2.77; H(l) 0.10 2.77 3.36"}}, "notes": ["Some of the clean face's values are from a cell of another width.", "In RPBE the reactant lies above the free molecule at this structure, so barriers and rates from that state mean little there."], "run_times": ["a search for a fragment's layers with the learned potential PET-MAD (226 atoms): 4,236 s on 16 vCPUs (AMD EPYC).", "anneals by molecular dynamics, and relaxations with a learned potential, and not DFT (170 atoms): 142 s on one shared H100.", "relaxations with a learned potential, and not DFT (170 atoms): 2 s on one shared H100.", "rev-vdW-DF2 relaxation of a slab in our DFT code, 4 runs (170 atoms): 277 to 563 s each on 16 vCPUs (AMD EPYC).", "a run of our DFT code that needed more memory, 2 runs (170 to 182 atoms): 297 to 926 s each on 16 vCPUs (AMD EPYC, Intel Xeon).", "rev-vdW-DF2 single point on a slab in our DFT code, with a search for lower electronic states, 2 runs (170 to 182 atoms): 303 to 464 s each on 32 vCPUs (AMD EPYC, Intel Xeon).", "a search for a fragment's poses with the learned potential PET-MAD (112 atoms): 596 s on 16 vCPUs (AMD EPYC).", "a search for a step's saddles with the learned potential PET-MAD, 2 runs (112 to 182 atoms): 907 to 1,708 s each on 16 vCPUs (AMD EPYC, Intel Xeon).", "a search for a fragment's poses among spectators with the learned potential PET-MAD (182 atoms): 1,088 s on 16 vCPUs (AMD EPYC).", "rev-vdW-DF2 search for a saddle and its ends in our DFT code, with the learned potential PET-MAD choosing the steps (182 atoms): 3,731 s on 16 vCPUs (Intel Xeon).", "r²SCAN+rVV10 single point on a slab in our DFT code, with a search for lower electronic states, 2 runs (170 to 182 atoms): 345 to 728 s each on 16 vCPUs (AMD EPYC, Intel Xeon).", "optB88-vdW single point on a slab in our DFT code, with a search for lower electronic states, 2 runs (170 to 182 atoms): 108 to 207 s each on 16 vCPUs (AMD EPYC, Intel Xeon).", "RPBE single point on a slab in our DFT code, with a search for lower electronic states, 2 runs (170 to 182 atoms): 92 to 95 s each on 16 vCPUs (AMD EPYC).", "rev-vdW-DF2 single point on a slab in our DFT code, with a search for lower electronic states (170 atoms): 82 s on 16 vCPUs (AMD EPYC).", "rev-vdW-DF2 force constants of an adsorbate by finite differences in our DFT code, 2 runs (182 atoms): 1,244 to 5,377 s each on 16 vCPUs (AMD EPYC, Intel Xeon)."]}